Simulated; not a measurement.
{"formula": "PdH", "space_group": "Fm-3m", "property": "the elastic constants, and the bulk, shear and Young's moduli", "method": {"name": "small strains, starting from the crystal as relaxed in optB88-vdW", "program": "VASP 6.6.1", "run_in": "optB88-vdW", "as_run": ["VASP strained the relaxed crystal, in optB88-vdW."], "in_general": "The cell is strained slightly along each independent direction, its atoms are relaxed, and the elastic constants are read from the stresses, in the ground state's own method and magnetic order. The moduli are Hill's means for a dense polycrystal at 0 K. They say how a perfect crystal gives at first, and nothing of when it yields or breaks. Our DFT code, VASP or ABINIT gives the forces and stresses, and our own scripts fit the constants to them. Outside our DFT code they also relax the atoms, and they correct VASP's stress for its cutoff."}, "notes": ["VASP strained the relaxed crystal, in optB88-vdW."], "caution": "Some of these results are doubtful; see the notes after them.", "structure": {"cell": {"a": 4.137}, "sites": [["Pd", "4a", 0, 0, 0], ["H", "4b", 0.5, 0.5, 0.5]], "relaxed_in": "optB88-vdW", "starting_structure": "a measured one from the Crystallography Open Database"}, "values": {"bulk_modulus_in_GPa": 174, "shear_modulus_in_GPa": 31, "Young's_modulus_in_GPa": 89}, "notes_on_the_results": {"notes": ["Elastic constants in GPa (atoms relaxed under strains of about 2%): C₁₁ = 191, C₁₂ = 166, C₄₄ = 56.5.", "A polycrystal, by Hill's mean: bulk modulus 174 GPa, shear modulus 31.3 GPa, Young's modulus 88.7 GPa, Poisson's ratio 0.42. The crystal is so anisotropic that the mean is only a rough guide, since Reuss's and Voigt's bounds put the shear modulus between 23.7 and 38.9 GPa."]}, "run_times": {"this_calculation": ["The learned potential PET-OMat, finite-difference Hessian to precondition DFT's relaxation, 2 runs (2 atoms): 1 s each on 4 vCPUs (Intel Xeon).", "VASP, optB88-vdW relaxation in a fixed cell for the elastic constants, 2 runs (2 atoms, 28×28×28 k-mesh, 1 step): 2.0 to 2.1 min each on 16 vCPUs.", "Together these used 65 vCPU-minutes."]}}